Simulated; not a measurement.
{"formula": "LiNO3", "space_group": "R-3c", "property": "band gap", "method": {"name": "HSE06, without phonons or spin–orbit coupling, but for the values that name the coupling", "program": "dft"}, "notes": ["The nitrate ion also absorbs light near 4.1 eV, by an excitation within the ion, which a band gap leaves out (in water at 303 nm: Holliman et al., 2017, Sci. Rep. 7, 11105).", "HSE06's band edges were sought on its k-mesh, at points where the ground state's bands lie at or near their edges, and where its own levels pointed to a narrower gap. So a place that symmetry doesn't fix is usually taken from those bands, and is only rough.", "Coordinates of k are in the reciprocal axes of the conventional cell."], "values": {"band_gap_eV": 5.19, "gap_type": "indirect", "valence_top_at": "near k = (0.24, 0.38, 1)", "conduction_bottom_at": "near k = (0, 0, 0.75)", "least_direct_gap_eV": 5.58, "least_direct_gap_at": "zone-boundary point k = (0, 0.5, 1)", "band_gap_with_spin_orbit_eV": 5.19}, "structure": {"cell": {"a": 4.676, "c": 14.959}, "sites": [["Li", "6b", 0, 0, 0], ["N", "6a", 0, 0, 0.25], ["O", "18e", 0.2675, 0, 0.25]], "relaxed_in": "r²SCAN", "starting_structure": "a calculated one from the Materials Project"}, "ground_state": {"method": "r²SCAN", "program": "dft", "energy_above_hull_meV_per_atom": 0, "band_gap_eV": 3.67, "magnetic_order": "none"}, "notes_on_the_results": {"notes": ["Spin–orbit coupling doesn't change the gap in r²SCAN on this structure, and so is taken not to change HSE06's."], "on_the_method": {"known_error": "In our tests on crystals other than halides to which it gave 4 to 6 eV, HSE06 missed 14 measured band gaps by 0.4 eV on average, nearly always too narrow, and 28 edges of absorption by as much, either way."}}, "run_times": {"this_property": ["HSE06 single point with band energies (10 atoms, 4×4×4 k-mesh, bands at 3 k-points): 11 s on 16 vCPUs (AMD EPYC).", "r²SCAN+SOC single point with band energies (10 atoms, 108 k-points, with a search for the band edges over many further k-points): 7 s on 16 vCPUs (AMD EPYC).", "Together these used 4.8 vCPU-minutes.", "Of these, the runs added for a study of the band edges with spin–orbit coupling (methods run: r²SCAN+SOC) used 1.9 vCPU-minutes.", "A calculation may also rest on runs that weren't added for it."]}}